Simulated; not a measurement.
{"formula": "DyAl3Cl12", "space_group": "P3_112", "property": "point defect", "of": {"defect": "O on Cl's site", "site": ["Cl", "6c", 0.2796, 0.1297, 0.3849]}, "method": {"name": "HSE06 supercell at one k-point, with the atoms held where r²SCAN+rVV10 left them after a search in PBEsol, and corrected for its size", "program": "VASP 6.6.1, with our DFT code for the band gap and the permittivities, and pydefect 0.10.1 for the correction"}, "notes": ["The remaining notes are on the crystal's structure and ground state.", "Dy is calculated as trivalent, with its 4f electrons held in the core, so their moment and levels are left out. Its PAW file is pslibrary's, regenerated with an added f projector that was set by agreement with VASP.", "The gap in r²SCAN+rVV10 is usually too narrow, but the 4f levels that are left out, above all Pr's and Tb's, can really lie inside a wide gap, and make the real one narrower still."], "caution": "Some of these results are doubtful; see the notes after them.", "values": {"host_band_gap_eV": 5.7, "stable_charges": [1, 0, -1], "transition_levels": [{"charges": "+1/0", "above_valence_band_eV": 0.55, "below_conduction_band_eV": 5.15}, {"charges": "0/-1", "above_valence_band_eV": 1.12, "below_conduction_band_eV": 4.58}]}, "structure": {"cell": {"a": 10.331, "c": 15.305}, "sites": [["Dy", "3a", 0.1689, 0.8311, "1/3"], ["Al", "3b", 0.9286, 0.0714, "5/6"], ["Al", "6c", 0.0305, 0.4434, 0.2653], ["Cl", "6c", 0.0092, 0.1754, 0.5147], ["Cl", "6c", 0.0208, 0.4775, 0.6087], ["Cl", "6c", 0.1589, 0.3401, 0.2846], ["Cl", "6c", 0.1616, 0.5028, 0.8041], ["Cl", "6c", 0.2796, 0.1297, 0.3849], ["Cl", "6c", 0.5007, 0.1808, 0.8753]], "relaxed_in": "r²SCAN+rVV10", "starting_structure": "a measured one from the Crystallography Open Database"}, "ground_state": {"method": "r²SCAN+rVV10", "program": "our DFT code", "energy_above_hull_meV_per_atom": 39, "magnetic_order_without_4f_moments": "none"}, "notes_on_the_results": {"notes": ["Charges from +1 to −1 were calculated, in a supercell of 48 atoms whose images lie 10.3 Å apart. There, at one mean-value k-point, away from Γ, VASP relaxed twelve defect structures with PBEsol, and then, with r²SCAN+rVV10, the best at each charge that the defect held. A relaxation stops, often at its first step in the second functional, once it is predicted to gain under 4 meV more in the first or 8 meV in the second, and that gain is counted. One that runs out of steps may have up to 50 meV left. The size correction (after Kumagai and Oba) uses a static permittivity taken as 3.9. In our DFT code's perturbation theory with r²SCAN a polar vibration is too near zero in frequency to fix the permittivity, and that vibration is taken as real and very soft. Of three sites it is on the one that is lowest at a charge of −1, by 0.01 and 0.38 eV in PBEsol. Its other charges were started only there, and on another site its levels may differ. Of the six sites that Cl has, only three were calculated.", "VASP then ran HSE06 on three of the defect's structures and on the perfect cell, with the atoms held. Those are the states that were stable in r²SCAN or might become so, and the hybrid hasn't tested any other charge. The valence-band top is the perfect cell's highest level, moved by r²SCAN's step from its k-point to the true top, and the gap of 5.7 eV is HSE06's by our DFT code. The 4f electrons of Dy are held in the core, so any band edge, level or trapping that they would bring is left out.", "As the Fermi level rises through the gap, the defect's charge goes from +1 to 0, then −1. (+1/0) lies 0.55 eV above the valence-band top and 5.15 eV below the conduction-band bottom. (0/−1) lies 1.12 eV above the valence-band top and 4.58 eV below the conduction-band bottom.", "Counting from the valence-band top, the study from r²SCAN+rVV10's energies, in the same gap, has (+1/0) at 0.47 eV; (0/−1) at 1.24 eV.", "At a charge of −1, it has 1 Al at 1.69 Å and 1 Dy at 2.01 Å, where Cl had 1 Al at 2.15 Å and 1 Dy at 2.81 Å, and lies 0.8 Å off the site. At a charge of 0, with one unpaired electron and 87% of the atoms' spin on one O and one Cl, it has 1 Al at 1.72 Å and 1 Dy at 2.14 Å, where Cl had 1 Al at 2.15 Å and 1 Dy at 2.81 Å, and lies 1.2 Å off the site. At a charge of +1, it has 1 Al at 1.73 Å, 1 Cl at 1.98 Å and 1 Dy at 2.26 Å, where Cl had 1 Al at 2.15 Å and 1 Dy at 2.81 Å, and lies 2.0 Å off the site, and 4 Cl atoms have moved 0.7 to 0.8 Å off their sites, and two Cl have formed a bond of 2.37 Å.", "At a charge of +1, HSE06 leaves a force of 0.8 eV/Å, net of any in the perfect cell, on an atom, so that state might gain up to some tenths of an eV by relaxing.", "At a charge of +1 it has moved so far that it is really an interstitial beside a vacancy. Only the nearest neighbours are listed, so longer bonds may be left out.", "In the study in r²SCAN, the last hole at a charge of +1 is bound hardly more deeply, if at all, than one that traps itself in the perfect crystal, which gains 1.08 eV with its self-interaction avoided. So it may belong or pass to the host, and that charge may not be stable. HSE06 often makes so wide a gap too narrow, by a few tenths of an eV or, in the widest, by over 2 eV, so levels may lie further from one edge or both than is given, and one just inside the true gap may be missed.", "The remaining notes are on the crystal's structure and ground state.", "Its volume ends 5% smaller than in the measured structure from which it began. The calculation leaves out thermal and zero-point expansion."], "on_the_method": {"known_error": "Only two deep acceptors' levels were checked, which were 0.06 and 0.13 eV deeper than measured."}}, "run_times": {"this_property": ["Our DFT code, r²SCAN single point (48 atoms, 12 k-points): 48 s on 4 vCPUs (AMD EPYC).", "Our DFT code, r²SCAN single point (48 atoms, 48 k-points): 26 s on 16 vCPUs (AMD EPYC).", "Our DFT code, r²SCAN single point with band energies, 3 runs (48 atoms): from 18 s (12 k-points, bands at 3 k-points) to 33 s (12 k-points, bands at 18 k-points) on 16 vCPUs (AMD EPYC), summing to 70 s.", "Our DFT code, HSE06 single point (48 atoms, 3 k-points): 2.0 min on 32 vCPUs (AMD EPYC).", "Our DFT code, r²SCAN DFPT Γ-point phonons, permittivity and Born charges with their ground state (48 atoms, 12 k-points): 90 min on 16 vCPUs (AMD EPYC).", "pydefect, finite-size charge corrections, 13 runs: 2 to 3 s each on 4 vCPUs (AMD EPYC), summing to 27 s.", "Its runs, timed or not, include those on the perfect crystal, and the semilocal search for the defect's structures."]}}